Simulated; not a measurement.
{"formula": "Ni2FePaO6", "space_group": "R3", "property": "refractive index and optical absorption", "method": {"name": "r²SCAN+U by independent particles, moved to HSE06's gap, without excitons, local fields, phonons or spin–orbit coupling", "program": "dft", "known_error": "We have no test on magnets, and in our tests on 54 other crystals with direct gaps over 1.2 eV, it missed the refractive index measured below the gap by 3% on average."}, "notes": ["In a magnet one shift for all transitions is crude, and those within an ion's own shell, which colour many such crystals, are missing. If p, d or f levels of Pa form a band edge, spin–orbit coupling mixes them, which can brighten a weak or forbidden transition, though not one that parity forbids. r²SCAN+U misplaces the f levels of Pa, so the transitions from or to them are unreliable.", "The onsets share the error of HSE06's gap. In our tests on 44 magnetic insulators of 3d metals, HSE06 missed the measured gap, mostly an edge of absorption, by 0.7 eV on average, and was usually too wide.", "Coordinates of k are in the reciprocal axes of the conventional cell.", "The remaining notes are on the crystal's structure and ground state.", "Few compounds of Pa have been made, so a missing competing phase is likelier than usual.", "In our tests on oxides, the gap in r²SCAN with a U missed measured ones by 0.5 eV on average, and was about as often too wide as too narrow.", "r²SCAN+U can choose the wrong magnetic order, or give one to a crystal that really has none."], "structure": {"cell": {"a": 5.249, "c": 14.244}, "sites": [["Ni", "3a", 0, 0, 0], ["Ni", "3a", 0, 0, 0.4994], ["Fe", "3a", 0, 0, 0.702], ["Pa", "3a", 0, 0, 0.2042], ["O", "9b", 0.0218, 0.7183, 0.6011], ["O", "9b", 0.0221, 0.3508, 0.7644]], "relaxed_in": "r²SCAN+U (U = 2.4 eV on Ni and 2.5 eV on Fe)", "starting_structure": "a calculated one from the Alexandria database"}, "values": {"refractive_index_at_long_wavelengths": 2.21, "electronic_permittivity": 4.9, "refractive_index_at_589_nm": 2.3, "refractive_index_at_589_nm_by_polarisation": {"across c": 2.3, "along c": 2.29}, "birefringence_at_long_wavelengths": 0.014, "birefringence_at_589_nm": 0.014, "abbe_number": 19, "onset_of_direct_absorption_at_1_per_μm_eV": 3.55, "onset_above_band_gap_eV": 0.15, "onset_of_direct_absorption_at_10_per_μm_eV": 3.82, "direct_absorption_at_589_nm_per_μm": 0, "efficiency_of_an_ideal_solar_cell_0.5_μm_thick_by_direct_absorption_percent": 1.0}, "ground_state": {"method": "r²SCAN+U", "program": "dft", "energy_above_hull_meV_per_atom": 85, "magnetic_order": "ferrimagnetic"}, "notes_on_the_results": {"notes": ["Every transition is moved up by 0.94 eV, which makes the least direct gap 3.54 eV, as in HSE06. The band gap in HSE06 is 3.40 eV, and without a phonon or the flip of a spin nothing is absorbed between the two.", "The transition across r²SCAN+U's least direct gap, at the zone-boundary point k = (0.5, 0, 0.5), is weak: its Kane energy 2|p|²/m is 0.04 eV, as a mean over polarisations (0.06 across c and 0.00 along c). No transition at that point up to 3.0 eV higher has a mean Kane energy of 1 eV.", "The polarisations' onsets lie close together: their spread, from where one reaches 1 per μm to where all do, is 0.02 eV.", "Up to 11 eV, the mean ε₂, smoothed by 0.1 eV, has a peak of 5.4 at 6.4 eV."]}, "run_times": {"this_property": ["HSE06 single point with band energies (10 atoms, 4×4×4 k-mesh, bands at 2 k-points, spin-polarised): 74 s on 16 vCPUs (Intel Xeon).", "r²SCAN+U single point with independent-particle optics, 2 runs (10 atoms, 7×7×7 k-mesh, spin-polarised): 4.3 min (1 k-point for the optics, 43 empty bands) and 40 min (54 empty bands, k·p interpolation between the k-points) on 4 vCPUs (Intel Xeon).", "Together these used 3.3 vCPU-hours."]}}